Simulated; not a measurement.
{"formula": "CeY2I6", "space_group": "C2/m", "property": "magnetic ground state among collinear orders", "method": {"name": "r²SCAN+rVV10", "program": "dft", "known_error": "On compounds of Ce, Yb and the actinides in our tests, it told rightly whether a magnet has a net moment or is an antiferromagnet in 29 of 41, and gave moments to 30 of 43 that have no magnetic order. Its competing phases and elements may have used any of our builds. Put on one zero, their energies agreed within 0.13 meV per atom in nine of ten, but about one magnetic run in fifty ended in another state."}, "notes": ["The moments are spins alone, and a site's is that within a sphere whose radius is about 0.4 of its atom's shortest bond.", "The values with spin–orbit coupling rest on a further run, with no atom moved and the spins started along c. All the others leave it out. A small change in Ce's spin doesn't show that the coupling matters little.", "r²SCAN leaves the 4f electron of trivalent Ce at the Fermi level, which can make an insulator a metal. A partly filled 4f shell has several states in r²SCAN, and a calculation can end in one that is up to 0.1 eV per atom above the lowest.", "This is the lowest state found from 20 collinear starts.", "Beside the open 4f shell of trivalent Ce, Eu or Yb, the gap in r²SCAN+rVV10 usually opens at the 4f levels, and was 4 to 8 times too narrow in our tests on five oxides.", "The moment on Ce is the spin alone, without the orbital moment, which opposes the spin and is usually larger."], "caution": "Some of these results are doubtful; see the notes after them.", "values": {"magnetic_order": "antiferromagnetic", "kind_of_order_is_decided_in_this_method": null, "net_moment_μB_per_formula_unit": 0.0, "site_moments_μB": {"Ce": [1.58, -1.58], "Y": [0.33, -0.33]}, "with_spin_orbit": {"sizes_of_spin_moments_μB": {"Ce": 1.57, "Y": 0.33}}, "without_it_on_the_same_k_points": {"sizes_of_spin_moments_μB": {"Ce": 1.58, "Y": 0.33}}, "list_of_orders": null}, "structure": {"cell": {"a": 16.79, "b": 4.129, "c": 10.511, "beta": 111.85}, "sites": [["Ce", "2a", 0, 0, 0], ["Y", "4i", 0.352, 0, 0.6991], ["I", "4i", 0.0168, 0, 0.3205], ["I", "4i", 0.2973, 0, 0.3719], ["I", "4i", 0.3477, 0, 0.9841]], "relaxed_in": "r²SCAN+rVV10", "starting_structure": "a calculated one from the Alexandria database"}, "ground_state": {"method": "r²SCAN+rVV10", "program": "dft", "energy_above_hull_meV_per_atom": 39}, "notes_on_the_results": {"notes": ["Spins are parallel out to 8.26 Å, and opposed in all of the Ce–Ce pairs at 8.65 Å and in all at 10.43 Å. The spins form alternating (100) layers, 7.8 Å apart.", "The runs that ranked the magnetic orders may have filled the f orbitals differently, so their differences in energy aren't given. Another order may be as low or lower, so the one that is given isn't established.", "The ground state's band edges weren't searched for again with spin–orbit coupling, so its gap with that may be too wide.", "A run with spin–orbit coupling can settle in several states, so it was started both afresh and from the saved density of a run without the coupling. The start from the density gives the values with the coupling, since it ended 68 meV per Ce atom below the fresh start, which had no gap, or one under 0.05 eV. These starts can't rule out a still lower state. Each run that read the density was on the DFT code, and its time includes a repeat of the run that saved it."]}}